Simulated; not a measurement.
{"formula": "RbNa3Ca4Br12", "space_group": "Im-3", "property": "Bader charges", "method": {"name": "r²SCAN+rVV10, with Bader's analysis of the density", "program": "our DFT code", "known_error": "In our tests on over 100 crystals, our DFT code's and VASP's mean charges of an element differed by 0.01 e in the median, and by about 0.3 e at most, in perchlorates, where our DFT code's match a calculation with all the electrons."}, "notes": ["A Bader charge is not an oxidation state: in a salt it's usually smaller, and in an alloy it also counts how the atoms share the space.", "Our own script averages the atoms' charges, and gives any maximum of the density on a bond between two like atoms of a non-metal or metalloid to those atoms.", "The remaining notes are on the crystal's structure and ground state.", "The gap of a halide in r²SCAN+rVV10 is typically 25 to 35% too narrow, by our tests."], "structure": {"cell": {"a": 10.807}, "sites": [["Rb", "2a", 0, 0, 0], ["Na", "6b", 0, 0.5, 0.5], ["Ca", "8c", 0.25, 0.25, 0.25], ["Br", "24g", 0, 0.1819, 0.3043]], "relaxed_in": "r²SCAN+rVV10", "starting_structure": "a calculated one from the Alexandria database"}, "values": {"mean_charges_e": {"Rb": 0.88, "Na": 0.89, "Ca": 1.56, "Br": -0.82}, "mean_basin_volumes_Å3": {"Rb": 30.3, "Na": 11.1, "Ca": 13.5, "Br": 42.5}}, "ground_state": {"method": "r²SCAN+rVV10", "program": "our DFT code", "energy_above_hull_meV_per_atom": 27, "magnetic_order": "none"}, "run_times": {"this_property": ["Our DFT code, r²SCAN+rVV10 single point with Bader charges (20 atoms, 4×4×4 k-mesh): 37 s on 4 vCPUs (Intel Xeon)."]}}